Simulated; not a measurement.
{"material": "amorphous SiO₂/largely crystalline HfO₂ with an oxide layer of 50% V and 50% Y, at 3.6×10¹⁴ cations/cm²", "family": "thinner and thicker dipole layers between amorphous silica and largely crystalline hafnia", "design": {"dopant": "V", "codopant": "Y", "share": 50, "cations": 4}, "added_cations_1e14_per_cm2": {"V": 1.81, "Y": 1.81}, "method": "Learned potentials made this structure. NEP89 quenched the two films, and PET-MAD relaxed them, and then, with every mass set to 25 u, melted the middle of the stack at 5000 K, held it at 3200 K for 4.5 ps, cooled it to 1400 K in 9 ps and then to 100 K, and relaxed it. r²SCAN at 500 eV (PAW, Γ point, dipole correction) then relaxed it for up to 12 steps, towards 0.12 eV/Å. Atoms tagged 0 stayed where the potentials put them, and those tagged 2 moved as one body. The undoped stacks' and crystalline oxides' values were calculated beforehand in the DFT code, with the same PAW files. A threshold shift is the vacuum step of a blank, which is the same stack with a layer of HfO₂, less this stack's. The blank's layer has as many cations as this one. What HSE06 adds to the blank is taken from a blank with eight. No cell was tested for whether bonds still join the silica to the hafnia.", "check_against_measurements": "At this dose the method failed its check. With La, Al and Y, mean shifts from the blank were 0.165 V off, where predicting no shift gives 0.166, though the three came out in the measured order. From the stack with no layer, which wasn't the check's zero, they were 0.05 V off. The measured values were interpolated or scaled from other doses, and the other elements and quantities are unchecked at this one. No measured shift was compared for V. Measured with Y alone, in other stacks: −0.14 V for 0.1 nm of its oxide, and −0.22 V for 0.7 nm (Zheng et al., IEEE Transactions on Electron Devices, 2022).", "limits": "There is no silicon channel, gate metal or fixed charge, and the layer was put at the interface by hand. The potentials have no explicit long-range electrostatics. PET-MAD's energies favour large dipoles more than r²SCAN's do, so it probably exaggerates differences between layers. The slab's free faces can set its gap. The melt's height is fixed by an assumed volume for each oxide, which the added thickness mostly repeats.", "note": "This is one small glass. Its step scatters from glass to glass by 0.6 to 1.2 V, depending on the layer, so only the mean of many is a prediction. A state's shares are as the DFT code divides it among the atoms, and another division would give other shares.", "zero_of_the_shifts": "The blank only adds HfO₂ to HfO₂, which should shift nothing, yet its vacuum step lies 0.21 ± 0.05 V from that of the stack with no layer, for an unknown cause. So the zero of these shifts is unsure by about that much, and those from the blank were mostly more negative than the measured ones. This layer's mean shift is negative from the blank and positive from the stack with no layer, so the calculation doesn't show which way it moves a threshold.", "threshold_shift_of_all_cells_V": {"mean": -0.202, "standard_error": 0.075, "cells": 128, "mean_from_the_stack_with_no_layer": 0.011}, "r2SCAN": {"vacuum_step_hafnia_less_silica_eV": 0.081, "slab_gap_eV": 1.133, "highest_filled_state_shares": {"Si": 0.0, "O": 0.95, "Hf": 0.05, "Y": 0.0, "V": 0.0}, "lowest_empty_state_shares": {"Si": 0.02, "O": 0.28, "Hf": 0.0, "Y": 0.0, "V": 0.7}, "threshold_shift_V": -1.888, "largest_force_left_eV_per_angstrom": 0.108, "dopants": {"V": {"effective_coordination_number": 3.86, "oxygen_bond_angstrom": 1.705, "share_of_its_oxygens_on_Si": 0.5, "share_of_its_oxygens_on_Hf": 0.38}, "Y": {"effective_coordination_number": 4.68, "oxygen_bond_angstrom": 2.228, "share_of_its_oxygens_on_Si": 0.8, "share_of_its_oxygens_on_Hf": 0.6}}, "Si_O_Si_bridges": 39, "oxygens_on_one_Si": 18, "O_O_bonds": 0}, "structure_from_the_learned_potentials": {"cell_angstrom": [10.5, 10.5, 28.0], "elements": "Si O O Si O O Si O O O O O O O O O O O Si Si O Si O O O O Si Si O O Si O O Si Si O Si O Si Si O O O O Si Si O O O O O O O Si Si O O O Si Si Si O O Si O O O Si O O O Si O Hf Hf O Hf O O O Hf O O Hf O O O O O O Hf Hf Hf O O O O Hf O Hf Hf O O Hf Hf O O Hf O Hf Hf O Hf O Hf O Hf O O O O O Hf O O Hf O O O Hf O O O O O O O O O O O Hf O Hf O Y O V O Y O O V O O O", "tags": "110110010111001001101111011001000100010100000111100100100011011010001010111222122112212221121211222211121221122221121111221122121121211221221112111111111111", "positions_angstrom": [[4.924, 9.356, 10.94], [3.285, 6.65, 9.826], [6.627, 9.704, 5.392], [1.818, 10.364, 15.256], [7.16, 5.857, 12.239], [6.718, 4.893, 7.586], [4.509, 2.993, 8.299], [5.866, 2.972, 9.208], [7.6, 8.615, 7.684], [2.253, 2.125, 10.654], [4.386, 8.025, 11.71], [6.288, 9.268, 10.098], [5.556, 5.339, 5.249], [1.045, 4.351, 5.91], [3.828, 9.784, 9.852], [8.348, 3.036, 8.25], [1.243, 9.675, 5.523], [9.682, 6.235, 11.263], [2.286, 6.447, 16.462], [0.204, 8.68, 6.3], [1.397, 0.192, 16.856], [6.069, 0.363, 13.249], [2.434, 1.047, 14.358], [0.529, 8.756, 10.354], [4.457, 6.346, 7.369], [8.818, 9.728, 9.619], [3.233, 6.905, 11.408], [7.862, 9.688, 6.469], [9.864, 2.401, 6.213], [5.539, 9.371, 17.007], [4.021, 10.445, 8.409], [7.293, 3.114, 5.801], [2.915, 6.08, 5.276], [0.934, 2.294, 9.745], [3.371, 5.82, 8.431], [4.822, 3.277, 6.72], [7.117, 3.914, 8.83], [0.402, 0.781, 9.293], [1.555, 5.878, 6.165], [8.076, 6.001, 10.917], [3.652, 4.265, 8.849], [3.831, 10.454, 5.288], [1.917, 5.953, 7.747], [3.85, 1.557, 8.498], [6.113, 4.17, 6.248], [3.755, 5.388, 13.872], [7.724, 4.679, 10.094], [1.791, 7.353, 12.072], [4.955, 0.035, 12.057], [1.891, 1.73, 6.142], [5.171, 9.845, 7.427], [3.496, 5.576, 12.277], [8.015, 0.734, 6.958], [0.844, 2.901, 6.646], [6.833, 5.794, 13.826], [9.223, 9.119, 5.791], [2.683, 10.059, 7.573], [0.941, 3.118, 8.26], [10.393, 9.778, 9.229], [7.594, 8.718, 9.31], [2.395, 0.167, 6.087], [5.209, 6.209, 14.06], [6.984, 4.357, 14.58], [8.362, 2.306, 6.779], [0.537, 9.674, 14.614], [4.749, 7.971, 5.37], [0.517, 7.113, 5.908], [4.431, 6.442, 5.754], [7.765, 7.25, 9.95], [0.293, 8.938, 7.907], [10.305, 2.998, 10.762], [5.069, 9.499, 5.828], [8.373, 9.262, 15.622], [6.121, 2.088, 18.545], [7.044, 0.2, 16.165], [3.765, 9.096, 20.932], [4.882, 7.348, 21.22], [6.247, 0.345, 22.693], [3.975, 3.815, 14.04], [3.763, 5.601, 20.932], [4.88, 0.347, 21.218], [10.447, 7.332, 19.112], [10.27, 1.222, 12.916], [7.546, 9.09, 22.321], [3.765, 2.099, 20.93], [9.254, 5.479, 16.778], [9.015, 5.594, 20.932], [6.291, 2.091, 20.734], [8.69, 0.341, 22.743], [5.201, 1.482, 16.649], [9.253, 10.275, 13.919], [2.297, 9.095, 22.325], [0.172, 5.531, 18.252], [3.441, 3.848, 22.744], [10.392, 3.759, 19.083], [5.252, 3.863, 19.028], [8.69, 3.839, 22.742], [4.88, 3.849, 21.218], [8.695, 7.342, 22.749], [7.542, 2.09, 22.319], [6.469, 9.009, 18.746], [6.418, 6.578, 16.784], [3.162, 9.475, 15.674], [2.294, 2.097, 22.32], [3.57, 0.187, 17.51], [0.998, 3.847, 22.694], [9.016, 9.09, 20.931], [0.913, 9.038, 18.461], [2.74, 1.874, 18.181], [10.134, 7.342, 21.224], [10.13, 3.842, 21.219], [1.045, 9.086, 20.741], [7.545, 5.591, 22.321], [10.467, 0.279, 19.039], [8.247, 7.233, 16.409], [3.446, 7.349, 22.751], [0.802, 1.986, 18.341], [5.848, 9.89, 14.542], [1.793, 5.098, 17.224], [4.632, 4.47, 16.494], [6.293, 9.088, 20.737], [6.253, 7.342, 22.694], [5.488, 3.16, 15.406], [7.402, 0.462, 18.114], [6.248, 3.845, 22.692], [2.294, 5.597, 22.324], [2.793, 9.244, 18.581], [1.041, 2.091, 20.736], [8.103, 8.188, 18.132], [8.849, 3.313, 15.692], [6.292, 5.592, 20.736], [5.012, 0.406, 19.087], [1.043, 5.591, 20.738], [8.366, 1.351, 15.097], [7.165, 2.992, 16.875], [3.44, 0.348, 22.743], [9.014, 2.09, 20.928], [3.713, 6.902, 17.08], [1.003, 7.342, 22.699], [0.999, 0.347, 22.694], [7.566, 0.079, 12.765], [5.128, 5.684, 18.009], [5.257, 7.419, 19.13], [10.13, 0.341, 21.219], [1.099, 7.505, 16.831], [3.191, 2.092, 12.688], [10.356, 2.677, 16.683], [0.134, 7.688, 11.627], [2.716, 6.221, 14.84], [4.818, 8.088, 15.443], [5.542, 1.831, 13.702], [1.428, 3.4, 12.974], [10.419, 2.884, 12.564], [7.679, 6.966, 14.486], [9.4, 3.672, 13.726], [9.716, 8.539, 12.676]]}, "structure_after_r2SCAN": {"cell_angstrom": [10.5, 10.5, 28.0], "elements": "Si O O Si O O Si O O O O O O O O O O O Si Si O Si O O O O Si Si O O Si O O Si Si O Si O Si Si O O O O Si Si O O O O O O O Si Si O O O Si Si Si O O Si O O O Si O O O Si O Hf Hf O Hf O O O Hf O O Hf O O O O O O Hf Hf Hf O O O O Hf O Hf Hf O O Hf Hf O O Hf O Hf Hf O Hf O Hf O Hf O O O O O Hf O O Hf O O O Hf O O O O O O O O O O O Hf O Hf O Y O V O Y O O V O O O", "tags": "110110010111001001101111011001000100010100000111100100100011011010001010111222122112212221121211222211121221122221121111221122121121211221221112111111111111", "positions_angstrom": [[5.054, 9.4, 10.928], [3.38, 6.69, 9.796], [6.627, 9.704, 5.392], [2.252, 10.41, 15.103], [7.402, 5.905, 12.17], [6.718, 4.893, 7.586], [4.509, 2.993, 8.299], [5.861, 2.985, 9.217], [7.6, 8.615, 7.684], [2.371, 2.124, 10.593], [4.486, 8.098, 11.714], [6.377, 9.207, 10.059], [5.556, 5.339, 5.249], [1.045, 4.351, 5.91], [3.917, 9.828, 9.874], [8.348, 3.036, 8.25], [1.243, 9.675, 5.523], [9.873, 6.221, 11.122], [2.736, 6.528, 16.324], [0.204, 8.68, 6.3], [1.846, 0.213, 16.694], [6.48, 0.452, 13.095], [2.839, 1.154, 14.262], [0.674, 8.784, 10.34], [4.457, 6.346, 7.369], [8.896, 9.723, 9.619], [3.408, 6.917, 11.387], [7.862, 9.688, 6.469], [9.864, 2.401, 6.213], [6.022, 9.405, 16.846], [4.021, 10.445, 8.409], [7.293, 3.114, 5.801], [2.915, 6.08, 5.276], [1.026, 2.306, 9.736], [3.371, 5.82, 8.431], [4.822, 3.277, 6.72], [7.117, 3.914, 8.83], [0.461, 0.795, 9.305], [1.555, 5.878, 6.165], [8.258, 5.99, 10.825], [3.652, 4.265, 8.849], [3.831, 10.454, 5.288], [1.917, 5.953, 7.747], [3.85, 1.557, 8.498], [6.113, 4.17, 6.248], [4.115, 5.401, 13.783], [7.786, 4.671, 10.059], [1.95, 7.28, 12.044], [5.269, 0.101, 11.983], [1.891, 1.73, 6.142], [5.171, 9.845, 7.427], [3.833, 5.598, 12.186], [8.015, 0.734, 6.958], [0.844, 2.901, 6.646], [7.172, 5.847, 13.762], [9.223, 9.119, 5.791], [2.683, 10.059, 7.573], [0.941, 3.118, 8.26], [10.467, 9.787, 9.243], [7.692, 8.699, 9.295], [2.395, 0.167, 6.087], [5.552, 6.231, 13.987], [7.39, 4.414, 14.477], [8.362, 2.306, 6.779], [0.982, 9.751, 14.389], [4.749, 7.971, 5.37], [0.517, 7.113, 5.908], [4.431, 6.442, 5.754], [7.922, 7.221, 9.856], [0.293, 8.938, 7.907], [10.474, 3.11, 10.738], [5.069, 9.499, 5.828], [8.826, 9.318, 15.436], [6.638, 2.145, 18.419], [7.511, 0.254, 16.02], [4.333, 9.145, 20.772], [5.451, 7.396, 21.06], [6.816, 0.393, 22.533], [4.363, 3.832, 13.923], [4.332, 5.65, 20.772], [5.448, 0.395, 21.058], [10.963, 7.387, 18.957], [10.698, 1.352, 12.84], [8.114, 9.139, 22.161], [4.333, 2.147, 20.77], [9.745, 5.503, 16.617], [9.584, 5.642, 20.772], [6.86, 2.139, 20.574], [9.258, 0.389, 22.583], [5.707, 1.525, 16.491], [9.659, 10.37, 13.796], [2.866, 9.143, 22.165], [0.651, 5.575, 18.141], [4.009, 3.897, 22.584], [10.906, 3.796, 18.934], [5.755, 3.907, 18.874], [9.258, 3.888, 22.582], [5.448, 3.898, 21.058], [9.263, 7.391, 22.589], [8.111, 2.138, 22.159], [6.971, 9.064, 18.59], [6.936, 6.55, 16.677], [3.617, 9.534, 15.458], [2.863, 2.145, 22.16], [4.075, 0.232, 17.332], [1.567, 3.896, 22.534], [9.585, 9.139, 20.772], [1.427, 9.092, 18.313], [3.244, 1.913, 17.981], [10.702, 7.391, 21.064], [10.698, 3.89, 21.059], [1.614, 9.134, 20.581], [8.113, 5.64, 22.161], [10.986, 0.332, 18.888], [8.727, 7.262, 16.25], [4.015, 7.398, 22.591], [1.314, 2.027, 18.197], [6.289, 9.977, 14.385], [2.276, 5.192, 17.129], [5.064, 4.514, 16.35], [6.862, 9.137, 20.577], [6.821, 7.391, 22.534], [5.909, 3.202, 15.267], [7.898, 0.505, 17.952], [6.817, 3.894, 22.532], [2.863, 5.646, 22.164], [3.313, 9.281, 18.383], [1.61, 2.139, 20.576], [8.601, 8.252, 17.934], [9.298, 3.415, 15.639], [6.861, 5.641, 20.576], [5.521, 0.452, 18.918], [1.611, 5.639, 20.578], [8.791, 1.429, 14.954], [7.633, 3.076, 16.78], [4.009, 0.397, 22.583], [9.583, 2.138, 20.768], [4.194, 6.969, 16.879], [1.572, 7.39, 22.54], [1.567, 0.395, 22.534], [7.978, 0.168, 12.591], [5.581, 5.73, 17.861], [5.773, 7.469, 18.958], [10.699, 0.39, 21.059], [1.564, 7.606, 16.648], [3.506, 2.165, 12.573], [10.798, 2.701, 16.561], [0.314, 7.654, 11.576], [3.057, 6.23, 14.704], [5.288, 8.168, 15.27], [5.977, 1.926, 13.53], [1.817, 3.57, 12.851], [10.794, 3.015, 12.511], [7.994, 7.063, 14.368], [9.809, 3.815, 13.665], [9.94, 8.481, 12.668]]}, "run_times": ["melt and quench of 2 cells with the learned potential PET-MAD, 64 runs (156 atoms): 1,928 to 7,287 s each on 4 vCPUs (AMD EPYC, Intel Xeon).", "r²SCAN relaxation, 128 runs (156 atoms): 80 to 894 s each on 16 vCPUs (AMD EPYC, Intel Xeon).", "HSE06 single point, 4 runs (156 atoms): 507 to 569 s each on 16 vCPUs (AMD EPYC)."]}